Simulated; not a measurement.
{"series": "IrCl(CO)* → Ir(CO)* + Cl*, on the clean faces of conductors", "what_changes": "the face", "about": "These values are gathered from the members' own records, and the series may have further members that aren't given here. A pair of members is compared in the methods that have both. The methods disagree on it if two put it in opposite orders, each by more than any stated margin, and it's otherwise too close to tell if one is within that margin. Signs are counted likewise. A percentage is null where the mean size is within the margin. Agreement between methods doesn't show that they're right.", "quantities": [{"quantity": "the reaction's energy, in eV", "methods_and_checks": ["Plane-wave PAW DFT. rev-vdW-DF2 made the structures and vibrations, from starts that learned potentials proposed, and r²SCAN+rVV10, optB88-vdW and RPBE are single points on those structures. optB88-vdW is close kin to rev-vdW-DF2, so their agreement shows little, and RPBE has no dispersion, so it binds large fragments too weakly. A star marks what is adsorbed. Each fragment is alone in its cell on a clean face, where a film that grows is crowded and rough. Energies are electronic, with no zero-point energy unless they say so. Against 9 binding energies of H, O and small molecules on Ru, Rh and Ir, derived from measurements, the mean absolute error was 0.33 eV (29% of the mean size) in rev-vdW-DF2, 0.49 (43%) in r²SCAN+rVV10, 0.33 (29%) in optB88-vdW and 0.29 (25%) in RPBE. In rev-vdW-DF2, all of them were too strong. RPBE's error is mostly that of NH₃ and two alkanes, which it binds too weakly or not at all. In rev-vdW-DF2, 7 differences between them of over 0.2 eV (0.61 on average) were 25% off, and 100% had the right sign. So rev-vdW-DF2 missed our pass mark (0.2 eV and 25%, with differences under 50% off and 85% right in sign). Trends between faces are barely tested. No measured case had a halogen, a precursor or a large ligand, or was on Mo or a compound. In all 26 whole reactions that were checked against tabulated enthalpies (of metal halides, carbonyls and RuO₄), all four methods put the way from the gaseous precursor to the film too far uphill, by a mean 1.6 to 1.9 eV a molecule (47% to 57% of the mean size). Their spread doesn't show this error, and how it's shared among the steps is unknown."], "members": [{"member": "Ir(111)", "rev-vdW-DF2": 0.48, "r²SCAN+rVV10": 0.5, "optB88-vdW": 0.49, "RPBE": 0.41}, {"member": "IrAl(110)", "rev-vdW-DF2": 0.37, "r²SCAN+rVV10": 0.43, "optB88-vdW": 0.34, "RPBE": 0.34}, {"member": "IrSi(011)", "rev-vdW-DF2": -0.33, "r²SCAN+rVV10": -0.38, "optB88-vdW": -0.34, "RPBE": -0.49}], "agreement": {"margin": 0.05, "all methods but RPBE": {"on_each_member's_sign": {"agree": 3, "disagree": 0}, "on_each_pair's_order": {"agree": 3, "disagree": 0}}, "all methods": {"on_each_member's_sign": {"agree": 3, "disagree": 0}, "on_each_pair's_order": {"agree": 3, "disagree": 0}}, "r²SCAN+rVV10 against rev-vdW-DF2": {"on_each_member's_sign": {"agree": 3, "disagree": 0}, "on_each_pair's_order": {"agree": 3, "disagree": 0}, "mean_difference": 0.01, "mean_absolute_difference_as_percent_of_the_mean_size": 11.0, "mean_absolute_difference_in_changes_between_members_as_percent_of_their_mean_size": 13.6}, "optB88-vdW against rev-vdW-DF2": {"on_each_member's_sign": {"agree": 3, "disagree": 0}, "on_each_pair's_order": {"agree": 3, "disagree": 0}, "mean_difference": -0.01, "mean_absolute_difference_as_percent_of_the_mean_size": 4.2, "mean_absolute_difference_in_changes_between_members_as_percent_of_their_mean_size": 4.9}, "RPBE against rev-vdW-DF2": {"on_each_member's_sign": {"agree": 3, "disagree": 0}, "on_each_pair's_order": {"agree": 3, "disagree": 0}, "mean_difference": -0.0867, "mean_absolute_difference_as_percent_of_the_mean_size": 22.0, "mean_absolute_difference_in_changes_between_members_as_percent_of_their_mean_size": 16.0}}}, {"quantity": "the barrier, as the rise from the reactants to the highest of them, the top and the products, in eV", "methods_and_checks": ["Plane-wave PAW DFT. rev-vdW-DF2 made the structures and vibrations, from starts that learned potentials proposed, and r²SCAN+rVV10, optB88-vdW and RPBE are single points on those structures. optB88-vdW is close kin to rev-vdW-DF2, so their agreement shows little, and RPBE has no dispersion, so it binds large fragments too weakly. A star marks what is adsorbed. Each fragment is alone in its cell on a clean face, where a film that grows is crowded and rough. Energies are electronic, with no zero-point energy unless they say so. Against 15 barriers of small molecules on Ru, Rh, Ir and NiAl, derived from measurements (three are those of functionals that match molecular beams, one of them RPBE), the mean absolute error was 0.41 eV (46% of the mean size) in rev-vdW-DF2, 0.50 (55%) in r²SCAN+rVV10, 0.35 (39%) in optB88-vdW and 0.16 (18%) in RPBE. On average rev-vdW-DF2 put the 7 from the gas 0.56 eV (77%) too low, the 5 splittings on the surface 0.29 eV (31%) too low and the 3 recombinations 0.28 eV (22%) too high. In rev-vdW-DF2, 29 differences between them of over 0.2 eV (0.87 on average) were 58% off, and 86% had the right sign. So rev-vdW-DF2 missed our pass mark (0.2 eV and 25%, with differences under 50% off and 85% right in sign). RPBE met it. Trends between faces are barely tested. No measured case had a halogen, a precursor or a large ligand, or was on Mo or a silicide. In all 26 whole reactions that were checked against tabulated enthalpies (of metal halides, carbonyls and RuO₄), all four methods put the way from the gaseous precursor to the film too far uphill, by a mean 1.6 to 1.9 eV a molecule (47% to 57% of the mean size). Their spread doesn't show this error, and how it's shared among the steps is unknown."], "members": [{"member": "Ir(111)", "rev-vdW-DF2": 0.7, "r²SCAN+rVV10": 0.76, "optB88-vdW": 0.68, "RPBE": 0.63}, {"member": "IrAl(110)", "rev-vdW-DF2": 0.54, "r²SCAN+rVV10": 0.61, "optB88-vdW": 0.5, "RPBE": 0.54}, {"member": "IrSi(011)", "rev-vdW-DF2": 0.42, "r²SCAN+rVV10": 0.52, "optB88-vdW": 0.39, "RPBE": 0.38}], "agreement": {"margin": 0.05, "all methods but RPBE": {"on_each_member's_sign": {"agree": 3, "disagree": 0}, "on_each_pair's_order": {"agree": 3, "disagree": 0}}, "all methods": {"on_each_member's_sign": {"agree": 3, "disagree": 0}, "on_each_pair's_order": {"agree": 3, "disagree": 0}}, "r²SCAN+rVV10 against rev-vdW-DF2": {"on_each_member's_sign": {"agree": 3, "disagree": 0}, "on_each_pair's_order": {"agree": 3, "disagree": 0}, "mean_difference": 0.0767, "mean_absolute_difference_as_percent_of_the_mean_size": 13.9, "mean_absolute_difference_in_changes_between_members_as_percent_of_their_mean_size": 14.3}, "optB88-vdW against rev-vdW-DF2": {"on_each_member's_sign": {"agree": 3, "disagree": 0}, "on_each_pair's_order": {"agree": 3, "disagree": 0}, "mean_difference": -0.03, "mean_absolute_difference_as_percent_of_the_mean_size": 5.4, "mean_absolute_difference_in_changes_between_members_as_percent_of_their_mean_size": 7.1}, "RPBE against rev-vdW-DF2": {"on_each_member's_sign": {"agree": 3, "disagree": 0}, "on_each_pair's_order": {"agree": 3, "disagree": 0}, "mean_difference": -0.0367, "mean_absolute_difference_as_percent_of_the_mean_size": 6.6, "mean_absolute_difference_in_changes_between_members_as_percent_of_their_mean_size": 25.0}}}]}